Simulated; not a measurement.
{"formula": "Co2Rh4Pt3", "space_group": "C2/m", "property": "a calculation that gave no result", "of": {"calculation": "magnetocrystalline anisotropy", "settings": {"functional": "r2SCAN", "self-consistent": false}}, "method": {"name": "magnetocrystalline anisotropy, for the crystal as relaxed in r²SCAN", "program": "dft"}, "notes": ["The remaining notes are on the crystal's structure and ground state.", "r²SCAN puts the magnetic metals Cr, Fe and Co too low in energy beside many of their compounds, so one that has been made can seem unstable, most of all where that element is among its competing phases.", "r²SCAN can give a metal moments that are too large, or that the real one lacks, and can choose the wrong order."], "structure": {"cell": {"a": 11.387, "b": 3.829, "c": 6.004, "beta": 108.22}, "sites": [["Co", "4i", 0.3276, 0, 0.9976], ["Rh", "4i", 0.2218, 0, 0.3249], ["Rh", "4i", 0.4426, 0, 0.6718], ["Pt", "2a", 0, 0, 0], ["Pt", "4i", 0.115, 0, 0.6737]], "relaxed_in": "r²SCAN", "starting_structure": "a calculated one from the Alexandria database"}, "ground_state": {"method": "r²SCAN", "program": "dft", "energy_above_hull_meV_per_atom": 37, "magnetic_order": "ferromagnetic"}, "notes_on_the_results": {"notes": ["The anisotropy is not settled, since the finest k-mesh gives K = 0.12 MJ/m³, but only to within about 0.43. Spin–orbit coupling is added to the collinear state by second variation. In r²SCAN the spin moments within atomic spheres are Co 2.28, Rh1 0.67, Rh2 0.58, Pt1 0.26, Pt2 0.31 μB. The net spin moment gives μ₀M = 0.71 T. The magnetic atoms are taken to be those of Co. The finest k-mesh has 9,720 points, with 78 empty bands and a smearing of 0.1 eV."]}, "run_times": {"this_calculation": ["r²SCAN single point with force-theorem magnetic anisotropy, 3 runs (9 atoms, 360 k-points, spin-polarised): from 79 s to 11 min (9,720-point k-mesh for the non-self-consistent bands) on 16 vCPUs (AMD EPYC), summing to 16 min.", "pymatgen, Ewald sums of magnetic dipoles: 1 s on 4 vCPUs (Intel Xeon).", "Together these used 4.4 vCPU-hours."]}}